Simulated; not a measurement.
{"formula": "Mg7Al22O40", "space_group": "Cm", "property": "infrared spectrum", "method": {"name": "r²SCAN, from the harmonic vibrations at Γ and the Born charges", "program": "dft", "known_error": "In our tests of r²SCAN on 200 measured infrared and Raman lines of 41 crystals, half of the frequencies were within 1.6% and nine in ten within 7%, soft ones worst, but no intensity was compared with a measurement."}, "notes": ["By symmetry, the optical modes are 121A′ + 83A″, seen in both Raman and infrared spectra.", "Only a few kinds of bond are examined in naming a mode's motion, so it may also stretch others.", "The lines are at their harmonic, transverse frequencies. Stability away from Γ wasn't calculated. Intensities are areas, averaged over directions and for a mole of the formula as it's written. A relative one has the largest as 100. Brackets give the direction of the field that is absorbed. Only the main shares of the kinetic energy are given.", "The remaining notes are on the crystal's structure and ground state.", "The gap in r²SCAN is typically 20 to 30% too narrow, by our tests."], "caution": "Some of these results are doubtful; see the notes after them.", "values": {"infrared_active_lines": 204, "strongest_line_cm-1": 472, "its_intensity_km_per_mol": 3924, "total_intensity_km_per_mol": 50148, "highest_polar_longitudinal_frequency_cm-1": 924, "lines": [{"frequency_cm-1": 70, "symmetry": "A′ (⊥ b)", "relative_intensity": 0, "raman_active": true, "kinetic_energy": "O 44%, Al 42%"}, {"frequency_cm-1": 72, "symmetry": "A″ (∥ b)", "relative_intensity": 0, "raman_active": true, "kinetic_energy": "O 45%, Al 40%"}, {"frequency_cm-1": 75, "symmetry": "A′ (⊥ b)", "relative_intensity": 0, "raman_active": true, "kinetic_energy": "O 46%, Al 43%"}, {"frequency_cm-1": 76, "symmetry": "A″ (∥ b)", "relative_intensity": 0, "raman_active": true, "kinetic_energy": "O 46%, Al 43%"}, {"frequency_cm-1": 128, "symmetry": "A′ (⊥ b)", "relative_intensity": 0, "raman_active": true, "kinetic_energy": "O 45%, Al 44%"}, {"frequency_cm-1": 130, "symmetry": "A″ (∥ b)", "relative_intensity": 0, "raman_active": true, "kinetic_energy": "O 46%, Al 42%"}, {"frequency_cm-1": 145, "symmetry": "A″ (∥ b)", "relative_intensity": 0, "raman_active": true, "kinetic_energy": "Al 43%, O 42%"}, {"frequency_cm-1": 147, "symmetry": "A′ (⊥ b)", "relative_intensity": 0, "raman_active": true, "kinetic_energy": "O 45%, Al 43%"}, {"frequency_cm-1": 149, "symmetry": "A′ (⊥ b)", "relative_intensity": 0, "raman_active": true, "kinetic_energy": "O 45%, Al 41%"}, {"frequency_cm-1": 155, "symmetry": "A′ (⊥ b)", "relative_intensity": 0, "raman_active": true, "kinetic_energy": "O 46%, Al 43%"}, {"frequency_cm-1": 195, "symmetry": "A″ (∥ b)", "relative_intensity": 0, "raman_active": true, "kinetic_energy": "Al 59%, O 35%"}, {"frequency_cm-1": 199, "symmetry": "A′ (⊥ b)", "relative_intensity": 0, "raman_active": true, "kinetic_energy": "Al 56%, O 33%"}, {"frequency_cm-1": 204, "symmetry": "A″ (∥ b)", "relative_intensity": 0, "raman_active": true, "kinetic_energy": "Al 51%, O 26%, Mg 23%"}, {"frequency_cm-1": 222, "symmetry": "A′ (⊥ b)", "relative_intensity": 1, "raman_active": true, "kinetic_energy": "Al 48%, O 33%, Mg 20%"}, {"frequency_cm-1": 228, "symmetry": "A″ (∥ b)", "relative_intensity": 0, "raman_active": true, "kinetic_energy": "Al 44%, O 32%, Mg 23%"}, {"frequency_cm-1": 231, "symmetry": "A″ (∥ b)", "relative_intensity": 0, "raman_active": true, "kinetic_energy": "Al 49%, O 31%, Mg 19%"}, {"frequency_cm-1": 240, "symmetry": "A′ (⊥ b)", "relative_intensity": 0, "raman_active": true, "kinetic_energy": "Al 62%, O 22%, Mg 16%"}, {"frequency_cm-1": 240, "symmetry": "A″ (∥ b)", "relative_intensity": 3, "raman_active": true, "kinetic_energy": "Al 58%, O 33%"}, {"frequency_cm-1": 245, "symmetry": "A″ (∥ b)", "relative_intensity": 0, "raman_active": true, "kinetic_energy": "Al 50%, O 35%, Mg 15%"}, {"frequency_cm-1": 246, "symmetry": "A′ (⊥ b)", "relative_intensity": 0, "raman_active": true, "kinetic_energy": "Al 49%, Mg 27%, O 25%"}, {"frequency_cm-1": 251, "symmetry": "A″ (∥ b)", "relative_intensity": 0, "raman_active": true, "kinetic_energy": "Al 75%, O 24%"}, {"frequency_cm-1": 256, "symmetry": "A″ (∥ b)", "relative_intensity": 0, "raman_active": true, "kinetic_energy": "Al 73%, O 25%"}, {"frequency_cm-1": 256, "symmetry": "A′ (⊥ b)", "relative_intensity": 0, "raman_active": true, "kinetic_energy": "Al 55%, O 26%, Mg 19%"}, {"frequency_cm-1": 259, "symmetry": "A″ (∥ b)", "relative_intensity": 0, "raman_active": true, "kinetic_energy": "Al 74%, O 24%"}, {"frequency_cm-1": 271, "symmetry": "A″ (∥ b)", "relative_intensity": 1, "raman_active": true, "kinetic_energy": "Al 67%, O 29%"}, {"frequency_cm-1": 272, "symmetry": "A′ (⊥ b)", "relative_intensity": 0, "raman_active": true, "kinetic_energy": "Al 40%, O 36%, Mg 24%"}, {"frequency_cm-1": 282, "symmetry": "A′ (⊥ b)", "relative_intensity": 0, "raman_active": true, "kinetic_energy": "O 50%, Al 38%"}, {"frequency_cm-1": 288, "symmetry": "A′ (⊥ b)", "relative_intensity": 0, "raman_active": true, "kinetic_energy": "O 47%, Al 35%, Mg 19%"}, {"frequency_cm-1": 289, "symmetry": "A″ (∥ b)", "relative_intensity": 2, "raman_active": true, "kinetic_energy": "O 47%, Al 28%, Mg 25%"}, {"frequency_cm-1": 291, "symmetry": "A′ (⊥ b)", "relative_intensity": 3, "raman_active": true, "kinetic_energy": "Mg 54%, O 26%, Al 20%"}, {"frequency_cm-1": 298, "symmetry": "A″ (∥ b)", "relative_intensity": 1, "raman_active": true, "kinetic_energy": "Al 44%, O 35%, Mg 21%"}, {"frequency_cm-1": 298, "symmetry": "A′ (⊥ b)", "relative_intensity": 0, "raman_active": true, "kinetic_energy": "Mg 40%, O 30%, Al 30%"}, {"frequency_cm-1": 299, "symmetry": "A′ (⊥ b)", "relative_intensity": 0, "raman_active": true, "kinetic_energy": "Al 48%, O 27%, Mg 25%"}, {"frequency_cm-1": 302, "symmetry": "A″ (∥ b)", "relative_intensity": 0, "raman_active": true, "kinetic_energy": "Al 46%, O 43%"}, {"frequency_cm-1": 304, "symmetry": "A′ (⊥ b)", "relative_intensity": 10, "raman_active": true, "kinetic_energy": "Mg 45%, O 29%, Al 26%"}, {"frequency_cm-1": 306, "symmetry": "A″ (∥ b)", "relative_intensity": 0, "raman_active": true, "kinetic_energy": "O 35%, Al 33%, Mg 32%"}, {"frequency_cm-1": 307, "symmetry": "A′ (⊥ b)", "relative_intensity": 2, "raman_active": true, "kinetic_energy": "Al 46%, O 27%, Mg 27%"}, {"frequency_cm-1": 310, "symmetry": "A″ (∥ b)", "relative_intensity": 0, "raman_active": true, "kinetic_energy": "Al 50%, O 27%, Mg 23%"}, {"frequency_cm-1": 310, "symmetry": "A′ (⊥ b)", "relative_intensity": 2, "raman_active": true, "kinetic_energy": "Al 45%, O 34%, Mg 22%"}, {"frequency_cm-1": 313, "symmetry": "A′ (⊥ b)", "relative_intensity": 2, "raman_active": true, "kinetic_energy": "Mg 56%, O 31%"}, {"frequency_cm-1": 314, "symmetry": "A″ (∥ b)", "relative_intensity": 0, "raman_active": true, "kinetic_energy": "Al 44%, O 31%, Mg 25%"}, {"frequency_cm-1": 315, "symmetry": "A′ (⊥ b)", "relative_intensity": 0, "raman_active": true, "kinetic_energy": "Mg 36%, O 35%, Al 29%"}, {"frequency_cm-1": 319, "symmetry": "A″ (∥ b)", "relative_intensity": 0, "raman_active": true, "kinetic_energy": "O 43%, Al 32%, Mg 25%"}, {"frequency_cm-1": 320, "symmetry": "A′ (⊥ b)", "relative_intensity": 11, "raman_active": true, "kinetic_energy": "O 44%, Al 35%, Mg 20%"}, {"frequency_cm-1": 321, "symmetry": "A″ (∥ b)", "relative_intensity": 0, "raman_active": true, "kinetic_energy": "O 50%, Al 39%"}, {"frequency_cm-1": 322, "symmetry": "A′ (⊥ b)", "relative_intensity": 7, "raman_active": true, "kinetic_energy": "Al 39%, O 35%, Mg 26%"}, {"frequency_cm-1": 325, "symmetry": "A″ (∥ b)", "relative_intensity": 3, "raman_active": true, "kinetic_energy": "Al 43%, O 35%, Mg 22%"}, {"frequency_cm-1": 327, "symmetry": "A′ (⊥ b)", "relative_intensity": 0, "raman_active": true, "kinetic_energy": "Al 36%, O 36%, Mg 29%"}, {"frequency_cm-1": 330, "symmetry": "A′ (⊥ b)", "relative_intensity": 0, "raman_active": true, "kinetic_energy": "Al 43%, O 29%, Mg 27%"}, {"frequency_cm-1": 333, "symmetry": "A′ (⊥ b)", "relative_intensity": 4, "raman_active": true, "kinetic_energy": "Mg 41%, O 31%, Al 27%"}, {"frequency_cm-1": 333, "symmetry": "A″ (∥ b)", "relative_intensity": 7, "raman_active": true, "kinetic_energy": "Al 44%, O 43%"}, {"frequency_cm-1": 340, "symmetry": "A″ (∥ b)", "relative_intensity": 0, "raman_active": true, "kinetic_energy": "O 46%, Al 38%, Mg 16%"}, {"frequency_cm-1": 340, "symmetry": "A′ (⊥ b)", "relative_intensity": 0, "raman_active": true, "kinetic_energy": "O 52%, Al 30%, Mg 18%"}, {"frequency_cm-1": 344, "symmetry": "A′ (⊥ b)", "relative_intensity": 3, "raman_active": true, "kinetic_energy": "Al 47%, O 30%, Mg 23%"}, {"frequency_cm-1": 344, "symmetry": "A″ (∥ b)", "relative_intensity": 0, "raman_active": true, "kinetic_energy": "O 87%"}, {"frequency_cm-1": 349, "symmetry": "A″ (∥ b)", "relative_intensity": 0, "raman_active": true, "kinetic_energy": "O 75%, Al 21%"}, {"frequency_cm-1": 350, "symmetry": "A′ (⊥ b)", "relative_intensity": 2, "raman_active": true, "kinetic_energy": "O 75%, Al 16%"}, {"frequency_cm-1": 351, "symmetry": "A′ (⊥ b)", "relative_intensity": 1, "raman_active": true, "kinetic_energy": "O 41%, Al 40%, Mg 18%"}, {"frequency_cm-1": 351, "symmetry": "A″ (∥ b)", "relative_intensity": 0, "raman_active": true, "kinetic_energy": "O 92%"}, {"frequency_cm-1": 355, "symmetry": "A′ (⊥ b)", "relative_intensity": 0, "raman_active": true, "kinetic_energy": "Al 49%, O 26%, Mg 25%"}, {"frequency_cm-1": 356, "symmetry": "A′ (⊥ b)", "relative_intensity": 2, "raman_active": true, "kinetic_energy": "O 41%, Al 31%, Mg 28%"}, {"frequency_cm-1": 362, "symmetry": "A″ (∥ b)", "relative_intensity": 0, "raman_active": true, "kinetic_energy": "O 64%, Al 30%"}, {"frequency_cm-1": 366, "symmetry": "A′ (⊥ b)", "relative_intensity": 0, "raman_active": true, "kinetic_energy": "O 53%, Al 40%"}, {"frequency_cm-1": 366, "symmetry": "A″ (∥ b)", "relative_intensity": 0, "raman_active": true, "kinetic_energy": "O 80%, Al 19%"}, {"frequency_cm-1": 370, "symmetry": "A′ (⊥ b)", "relative_intensity": 0, "raman_active": true, "kinetic_energy": "Al 45%, O 43%"}, {"frequency_cm-1": 372, "symmetry": "A″ (∥ b)", "relative_intensity": 6, "raman_active": true, "kinetic_energy": "O 62%, Al 36%"}, {"frequency_cm-1": 374, "symmetry": "A′ (⊥ b)", "relative_intensity": 3, "raman_active": true, "kinetic_energy": "Al 61%, O 21%, Mg 18%"}, {"frequency_cm-1": 378, "symmetry": "A″ (∥ b)", "relative_intensity": 0, "raman_active": true, "kinetic_energy": "O 59%, Al 36%"}, {"frequency_cm-1": 383, "symmetry": "A″ (∥ b)", "relative_intensity": 0, "raman_active": true, "kinetic_energy": "O 68%, Al 27%"}, {"frequency_cm-1": 386, "symmetry": "A′ (⊥ b)", "relative_intensity": 3, "raman_active": true, "kinetic_energy": "O 57%, Al 31%"}, {"frequency_cm-1": 388, "symmetry": "A″ (∥ b)", "relative_intensity": 1, "raman_active": true, "kinetic_energy": "O 83%, Al 16%"}, {"frequency_cm-1": 389, "symmetry": "A′ (⊥ b)", "relative_intensity": 1, "raman_active": true, "kinetic_energy": "O 60%, Al 32%"}, {"frequency_cm-1": 395, "symmetry": "A″ (∥ b)", "relative_intensity": 3, "raman_active": true, "kinetic_energy": "O 80%, Al 18%"}, {"frequency_cm-1": 397, "symmetry": "A′ (⊥ b)", "relative_intensity": 4, "raman_active": true, "kinetic_energy": "O 65%, Al 27%"}, {"frequency_cm-1": 401, "symmetry": "A″ (∥ b)", "relative_intensity": 7, "raman_active": true, "kinetic_energy": "O 81%, Al 16%"}, {"frequency_cm-1": 403, "symmetry": "A′ (⊥ b)", "relative_intensity": 2, "raman_active": true, "kinetic_energy": "O 61%, Al 34%"}, {"frequency_cm-1": 405, "symmetry": "A′ (⊥ b)", "relative_intensity": 2, "raman_active": true, "kinetic_energy": "Al 48%, O 46%"}, {"frequency_cm-1": 410, "symmetry": "A″ (∥ b)", "relative_intensity": 11, "raman_active": true, "kinetic_energy": "O 65%, Al 31%", "motion": "stretches Al–O"}, {"frequency_cm-1": 410, "symmetry": "A′ (⊥ b)", "relative_intensity": 13, "raman_active": true, "kinetic_energy": "O 70%, Al 25%"}, {"frequency_cm-1": 411, "symmetry": "A′ (⊥ b)", "relative_intensity": 3, "raman_active": true, "kinetic_energy": "O 52%, Al 43%"}, {"frequency_cm-1": 411, "symmetry": "A″ (∥ b)", "relative_intensity": 5, "raman_active": true, "kinetic_energy": "O 70%, Al 24%"}, {"frequency_cm-1": 413, "symmetry": "A″ (∥ b)", "relative_intensity": 3, "raman_active": true, "kinetic_energy": "O 68%, Al 28%"}, {"frequency_cm-1": 415, "symmetry": "A′ (⊥ b)", "relative_intensity": 7, "raman_active": true, "kinetic_energy": "O 69%, Al 28%"}, {"frequency_cm-1": 420, "symmetry": "A′ (⊥ b)", "relative_intensity": 24, "raman_active": true, "kinetic_energy": "O 58%, Al 36%"}, {"frequency_cm-1": 422, "symmetry": "A″ (∥ b)", "relative_intensity": 0, "raman_active": true, "kinetic_energy": "O 67%, Al 30%"}, {"frequency_cm-1": 424, "symmetry": "A′ (⊥ b)", "relative_intensity": 3, "raman_active": true, "kinetic_energy": "Al 48%, O 38%"}, {"frequency_cm-1": 428, "symmetry": "A″ (∥ b)", "relative_intensity": 7, "raman_active": true, "kinetic_energy": "O 70%, Al 22%"}, {"frequency_cm-1": 431, "symmetry": "A″ (∥ b)", "relative_intensity": 0, "raman_active": true, "kinetic_energy": "O 65%, Al 20%"}, {"frequency_cm-1": 432, "symmetry": "A′ (⊥ b)", "relative_intensity": 2, "raman_active": true, "kinetic_energy": "O 61%, Al 35%"}, {"frequency_cm-1": 439, "symmetry": "A′ (⊥ b)", "relative_intensity": 2, "raman_active": true, "kinetic_energy": "O 57%, Al 35%"}, {"frequency_cm-1": 441, "symmetry": "A″ (∥ b)", "relative_intensity": 2, "raman_active": true, "kinetic_energy": "O 78%, Al 19%", "motion": "stretches Al–O"}, {"frequency_cm-1": 448, "symmetry": "A′ (⊥ b)", "relative_intensity": 0, "raman_active": true, "kinetic_energy": "O 69%, Al 24%", "motion": "stretches Al–O"}, {"frequency_cm-1": 448, "symmetry": "A″ (∥ b)", "relative_intensity": 3, "raman_active": true, "kinetic_energy": "O 54%, Al 33%"}, {"frequency_cm-1": 450, "symmetry": "A′ (⊥ b)", "relative_intensity": 25, "raman_active": true, "kinetic_energy": "O 68%, Al 28%", "motion": "stretches Al–O"}, {"frequency_cm-1": 453, "symmetry": "A′ (⊥ b)", "relative_intensity": 28, "raman_active": true, "kinetic_energy": "O 68%, Al 25%"}, {"frequency_cm-1": 457, "symmetry": "A′ (⊥ b)", "relative_intensity": 54, "raman_active": true, "kinetic_energy": "O 66%, Al 27%"}, {"frequency_cm-1": 459, "symmetry": "A″ (∥ b)", "relative_intensity": 6, "raman_active": true, "kinetic_energy": "O 71%, Al 25%"}, {"frequency_cm-1": 468, "symmetry": "A″ (∥ b)", "relative_intensity": 7, "raman_active": true, "kinetic_energy": "O 72%, Al 25%", "motion": "stretches Al–O"}, {"frequency_cm-1": 471, "symmetry": "A″ (∥ b)", "relative_intensity": 17, "raman_active": true, "kinetic_energy": "O 72%, Al 25%", "motion": "stretches Al–O"}, {"frequency_cm-1": 472, "symmetry": "A′ (⊥ b)", "relative_intensity": 100, "raman_active": true, "kinetic_energy": "O 63%, Al 24%", "motion": "stretches Al–O"}, {"frequency_cm-1": 480, "symmetry": "A″ (∥ b)", "relative_intensity": 37, "raman_active": true, "kinetic_energy": "O 70%, Al 27%", "motion": "stretches Al–O"}, {"frequency_cm-1": 482, "symmetry": "A″ (∥ b)", "relative_intensity": 22, "raman_active": true, "kinetic_energy": "O 57%, Al 36%", "motion": "stretches Al–O"}, {"frequency_cm-1": 484, "symmetry": "A′ (⊥ b)", "relative_intensity": 3, "raman_active": true, "kinetic_energy": "O 76%, Al 20%", "motion": "stretches Al–O"}, {"frequency_cm-1": 486, "symmetry": "A′ (⊥ b)", "relative_intensity": 14, "raman_active": true, "kinetic_energy": "O 79%, Al 16%", "motion": "stretches Al–O"}, {"frequency_cm-1": 489, "symmetry": "A″ (∥ b)", "relative_intensity": 16, "raman_active": true, "kinetic_energy": "O 65%, Al 31%", "motion": "stretches Al–O"}, {"frequency_cm-1": 493, "symmetry": "A″ (∥ b)", "relative_intensity": 2, "raman_active": true, "kinetic_energy": "O 76%, Al 22%", "motion": "stretches Al–O"}, {"frequency_cm-1": 494, "symmetry": "A′ (⊥ b)", "relative_intensity": 20, "raman_active": true, "kinetic_energy": "O 48%, Al 35%, Mg 18%"}, {"frequency_cm-1": 495, "symmetry": "A″ (∥ b)", "relative_intensity": 15, "raman_active": true, "kinetic_energy": "O 59%, Al 33%", "motion": "stretches Al–O"}, {"frequency_cm-1": 498, "symmetry": "A′ (⊥ b)", "relative_intensity": 11, "raman_active": true, "kinetic_energy": "O 53%, Al 39%", "motion": "stretches Al–O"}, {"frequency_cm-1": 500, "symmetry": "A″ (∥ b)", "relative_intensity": 18, "raman_active": true, "kinetic_energy": "O 53%, Al 37%", "motion": "stretches Al–O"}, {"frequency_cm-1": 502, "symmetry": "A′ (⊥ b)", "relative_intensity": 86, "raman_active": true, "kinetic_energy": "O 54%, Al 41%", "motion": "stretches Al–O"}, {"frequency_cm-1": 505, "symmetry": "A′ (⊥ b)", "relative_intensity": 0, "raman_active": true, "kinetic_energy": "O 56%, Al 35%", "motion": "stretches Al–O"}, {"frequency_cm-1": 508, "symmetry": "A′ (⊥ b)", "relative_intensity": 37, "raman_active": true, "kinetic_energy": "O 51%, Al 39%", "motion": "stretches Al–O"}, {"frequency_cm-1": 510, "symmetry": "A″ (∥ b)", "relative_intensity": 25, "raman_active": true, "kinetic_energy": "O 49%, Al 31%, Mg 20%"}, {"frequency_cm-1": 512, "symmetry": "A″ (∥ b)", "relative_intensity": 40, "raman_active": true, "kinetic_energy": "O 60%, Al 36%", "motion": "stretches Al–O"}, {"frequency_cm-1": 514, "symmetry": "A′ (⊥ b)", "relative_intensity": 12, "raman_active": true, "kinetic_energy": "O 57%, Al 23%, Mg 20%"}, {"frequency_cm-1": 517, "symmetry": "A′ (⊥ b)", "relative_intensity": 16, "raman_active": true, "kinetic_energy": "O 58%, Al 32%"}, {"frequency_cm-1": 517, "symmetry": "A″ (∥ b)", "relative_intensity": 6, "raman_active": true, "kinetic_energy": "O 61%, Al 34%", "motion": "stretches Al–O"}, {"frequency_cm-1": 527, "symmetry": "A′ (⊥ b)", "relative_intensity": 5, "raman_active": true, "kinetic_energy": "O 52%, Al 35%"}, {"frequency_cm-1": 530, "symmetry": "A″ (∥ b)", "relative_intensity": 5, "raman_active": true, "kinetic_energy": "O 61%, Al 29%", "motion": "stretches Al–O"}, {"frequency_cm-1": 532, "symmetry": "A″ (∥ b)", "relative_intensity": 3, "raman_active": true, "kinetic_energy": "O 67%, Al 31%", "motion": "stretches Al–O"}, {"frequency_cm-1": 536, "symmetry": "A″ (∥ b)", "relative_intensity": 0, "raman_active": true, "kinetic_energy": "O 54%, Al 40%", "motion": "stretches Al–O"}, {"frequency_cm-1": 537, "symmetry": "A′ (⊥ b)", "relative_intensity": 2, "raman_active": true, "kinetic_energy": "O 48%, Al 32%, Mg 19%"}, {"frequency_cm-1": 540, "symmetry": "A′ (⊥ b)", "relative_intensity": 15, "raman_active": true, "kinetic_energy": "O 45%, Mg 30%, Al 24%"}, {"frequency_cm-1": 547, "symmetry": "A″ (∥ b)", "relative_intensity": 7, "raman_active": true, "kinetic_energy": "O 58%, Al 35%", "motion": "stretches Al–O"}, {"frequency_cm-1": 548, "symmetry": "A′ (⊥ b)", "relative_intensity": 0, "raman_active": true, "kinetic_energy": "O 70%, Al 21%"}, {"frequency_cm-1": 550, "symmetry": "A′ (⊥ b)", "relative_intensity": 14, "raman_active": true, "kinetic_energy": "O 73%, Al 22%"}, {"frequency_cm-1": 552, "symmetry": "A′ (⊥ b)", "relative_intensity": 15, "raman_active": true, "kinetic_energy": "O 55%, Al 38%"}, {"frequency_cm-1": 554, "symmetry": "A″ (∥ b)", "relative_intensity": 2, "raman_active": true, "kinetic_energy": "O 63%, Al 22%, Mg 16%"}, {"frequency_cm-1": 560, "symmetry": "A′ (⊥ b)", "relative_intensity": 5, "raman_active": true, "kinetic_energy": "O 68%, Al 24%"}, {"frequency_cm-1": 565, "symmetry": "A″ (∥ b)", "relative_intensity": 3, "raman_active": true, "kinetic_energy": "O 45%, Al 42%"}, {"frequency_cm-1": 569, "symmetry": "A′ (⊥ b)", "relative_intensity": 3, "raman_active": true, "kinetic_energy": "O 70%, Al 22%"}, {"frequency_cm-1": 572, "symmetry": "A′ (⊥ b)", "relative_intensity": 0, "raman_active": true, "kinetic_energy": "O 55%, Al 36%"}, {"frequency_cm-1": 573, "symmetry": "A′ (⊥ b)", "relative_intensity": 3, "raman_active": true, "kinetic_energy": "O 54%, Al 36%"}, {"frequency_cm-1": 576, "symmetry": "A′ (⊥ b)", "relative_intensity": 10, "raman_active": true, "kinetic_energy": "O 63%, Al 28%"}, {"frequency_cm-1": 582, "symmetry": "A″ (∥ b)", "relative_intensity": 0, "raman_active": true, "kinetic_energy": "O 70%, Al 19%"}, {"frequency_cm-1": 583, "symmetry": "A″ (∥ b)", "relative_intensity": 4, "raman_active": true, "kinetic_energy": "O 77%, Al 19%"}, {"frequency_cm-1": 583, "symmetry": "A′ (⊥ b)", "relative_intensity": 1, "raman_active": true, "kinetic_energy": "O 63%, Al 32%", "motion": "stretches Al–O"}, {"frequency_cm-1": 587, "symmetry": "A′ (⊥ b)", "relative_intensity": 11, "raman_active": true, "kinetic_energy": "O 61%, Al 31%"}, {"frequency_cm-1": 591, "symmetry": "A′ (⊥ b)", "relative_intensity": 4, "raman_active": true, "kinetic_energy": "O 48%, Al 41%"}, {"frequency_cm-1": 592, "symmetry": "A″ (∥ b)", "relative_intensity": 0, "raman_active": true, "kinetic_energy": "O 69%, Al 26%", "motion": "stretches Al–O"}, {"frequency_cm-1": 592, "symmetry": "A′ (⊥ b)", "relative_intensity": 0, "raman_active": true, "kinetic_energy": "Al 52%, O 33%", "motion": "stretches Al–O"}, {"frequency_cm-1": 596, "symmetry": "A′ (⊥ b)", "relative_intensity": 7, "raman_active": true, "kinetic_energy": "O 54%, Al 39%", "motion": "stretches Al–O"}, {"frequency_cm-1": 596, "symmetry": "A″ (∥ b)", "relative_intensity": 0, "raman_active": true, "kinetic_energy": "O 78%, Al 20%"}, {"frequency_cm-1": 599, "symmetry": "A′ (⊥ b)", "relative_intensity": 0, "raman_active": true, "kinetic_energy": "O 71%, Al 19%"}, {"frequency_cm-1": 606, "symmetry": "A″ (∥ b)", "relative_intensity": 0, "raman_active": true, "kinetic_energy": "O 83%"}, {"frequency_cm-1": 608, "symmetry": "A′ (⊥ b)", "relative_intensity": 5, "raman_active": true, "kinetic_energy": "O 65%, Al 32%", "motion": "stretches Al–O"}, {"frequency_cm-1": 610, "symmetry": "A′ (⊥ b)", "relative_intensity": 3, "raman_active": true, "kinetic_energy": "O 85%"}, {"frequency_cm-1": 612, "symmetry": "A″ (∥ b)", "relative_intensity": 2, "raman_active": true, "kinetic_energy": "O 71%, Al 23%"}, {"frequency_cm-1": 613, "symmetry": "A″ (∥ b)", "relative_intensity": 0, "raman_active": true, "kinetic_energy": "O 75%, Al 20%"}, {"frequency_cm-1": 613, "symmetry": "A′ (⊥ b)", "relative_intensity": 3, "raman_active": true, "kinetic_energy": "O 70%, Al 28%", "motion": "stretches Al–O"}, {"frequency_cm-1": 617, "symmetry": "A′ (⊥ b)", "relative_intensity": 1, "raman_active": true, "kinetic_energy": "O 70%, Al 27%"}, {"frequency_cm-1": 618, "symmetry": "A″ (∥ b)", "relative_intensity": 0, "raman_active": true, "kinetic_energy": "O 59%, Al 37%"}, {"frequency_cm-1": 620, "symmetry": "A′ (⊥ b)", "relative_intensity": 8, "raman_active": true, "kinetic_energy": "O 62%, Al 31%"}, {"frequency_cm-1": 621, "symmetry": "A″ (∥ b)", "relative_intensity": 11, "raman_active": true, "kinetic_energy": "O 75%, Al 21%", "motion": "stretches Al–O"}, {"frequency_cm-1": 622, "symmetry": "A′ (⊥ b)", "relative_intensity": 14, "raman_active": true, "kinetic_energy": "O 72%, Al 22%"}, {"frequency_cm-1": 627, "symmetry": "A′ (⊥ b)", "relative_intensity": 0, "raman_active": true, "kinetic_energy": "O 86%"}, {"frequency_cm-1": 628, "symmetry": "A″ (∥ b)", "relative_intensity": 8, "raman_active": true, "kinetic_energy": "O 79%, Al 19%", "motion": "stretches Al–O"}, {"frequency_cm-1": 629, "symmetry": "A′ (⊥ b)", "relative_intensity": 4, "raman_active": true, "kinetic_energy": "O 69%, Al 27%", "motion": "stretches Al–O"}, {"frequency_cm-1": 630, "symmetry": "A′ (⊥ b)", "relative_intensity": 9, "raman_active": true, "kinetic_energy": "O 71%, Al 27%", "motion": "stretches Al–O"}, {"frequency_cm-1": 639, "symmetry": "A′ (⊥ b)", "relative_intensity": 4, "raman_active": true, "kinetic_energy": "O 73%, Al 25%", "motion": "stretches Al–O"}, {"frequency_cm-1": 640, "symmetry": "A′ (⊥ b)", "relative_intensity": 3, "raman_active": true, "kinetic_energy": "O 70%, Al 26%", "motion": "stretches Al–O"}, {"frequency_cm-1": 640, "symmetry": "A″ (∥ b)", "relative_intensity": 0, "raman_active": true, "kinetic_energy": "O 61%, Al 37%", "motion": "stretches Al–O"}, {"frequency_cm-1": 646, "symmetry": "A′ (⊥ b)", "relative_intensity": 0, "raman_active": true, "kinetic_energy": "Al 53%, O 39%", "motion": "stretches Al–O"}, {"frequency_cm-1": 648, "symmetry": "A′ (⊥ b)", "relative_intensity": 1, "raman_active": true, "kinetic_energy": "O 52%, Al 47%", "motion": "stretches Al–O"}, {"frequency_cm-1": 652, "symmetry": "A′ (⊥ b)", "relative_intensity": 16, "raman_active": true, "kinetic_energy": "O 58%, Al 35%", "motion": "stretches Al–O"}, {"frequency_cm-1": 654, "symmetry": "A″ (∥ b)", "relative_intensity": 10, "raman_active": true, "kinetic_energy": "O 76%, Al 22%", "motion": "stretches Al–O"}, {"frequency_cm-1": 658, "symmetry": "A′ (⊥ b)", "relative_intensity": 0, "raman_active": true, "kinetic_energy": "Al 49%, O 42%", "motion": "stretches Al–O"}, {"frequency_cm-1": 659, "symmetry": "A″ (∥ b)", "relative_intensity": 9, "raman_active": true, "kinetic_energy": "O 79%, Al 19%", "motion": "stretches Al–O"}, {"frequency_cm-1": 661, "symmetry": "A′ (⊥ b)", "relative_intensity": 6, "raman_active": true, "kinetic_energy": "O 53%, Al 46%", "motion": "stretches Al–O"}, {"frequency_cm-1": 666, "symmetry": "A′ (⊥ b)", "relative_intensity": 5, "raman_active": true, "kinetic_energy": "O 65%, Al 28%"}, {"frequency_cm-1": 669, "symmetry": "A′ (⊥ b)", "relative_intensity": 21, "raman_active": true, "kinetic_energy": "O 66%, Al 29%", "motion": "stretches Al–O"}, {"frequency_cm-1": 670, "symmetry": "A′ (⊥ b)", "relative_intensity": 6, "raman_active": true, "kinetic_energy": "O 74%, Al 22%", "motion": "stretches Al–O"}, {"frequency_cm-1": 672, "symmetry": "A″ (∥ b)", "relative_intensity": 4, "raman_active": true, "kinetic_energy": "O 81%, Al 15%", "motion": "stretches Al–O"}, {"frequency_cm-1": 676, "symmetry": "A′ (⊥ b)", "relative_intensity": 18, "raman_active": true, "kinetic_energy": "O 67%, Al 26%", "motion": "stretches Al–O"}, {"frequency_cm-1": 677, "symmetry": "A′ (⊥ b)", "relative_intensity": 4, "raman_active": true, "kinetic_energy": "O 73%, Al 23%", "motion": "stretches Al–O"}, {"frequency_cm-1": 680, "symmetry": "A′ (⊥ b)", "relative_intensity": 3, "raman_active": true, "kinetic_energy": "O 71%, Al 27%", "motion": "stretches Al–O"}, {"frequency_cm-1": 682, "symmetry": "A″ (∥ b)", "relative_intensity": 7, "raman_active": true, "kinetic_energy": "O 72%, Al 24%", "motion": "stretches Al–O"}, {"frequency_cm-1": 684, "symmetry": "A″ (∥ b)", "relative_intensity": 10, "raman_active": true, "kinetic_energy": "O 77%, Al 21%", "motion": "stretches Al–O"}, {"frequency_cm-1": 691, "symmetry": "A′ (⊥ b)", "relative_intensity": 17, "raman_active": true, "kinetic_energy": "O 80%"}, {"frequency_cm-1": 692, "symmetry": "A″ (∥ b)", "relative_intensity": 20, "raman_active": true, "kinetic_energy": "O 79%", "motion": "stretches Al–O"}, {"frequency_cm-1": 708, "symmetry": "A″ (∥ b)", "relative_intensity": 0, "raman_active": true, "kinetic_energy": "O 80%", "motion": "stretches Al–O"}, {"frequency_cm-1": 709, "symmetry": "A′ (⊥ b)", "relative_intensity": 1, "raman_active": true, "kinetic_energy": "O 69%, Al 28%", "motion": "stretches Al–O"}, {"frequency_cm-1": 713, "symmetry": "A″ (∥ b)", "relative_intensity": 6, "raman_active": true, "kinetic_energy": "O 79%"}, {"frequency_cm-1": 717, "symmetry": "A′ (⊥ b)", "relative_intensity": 0, "raman_active": true, "kinetic_energy": "O 81%, Al 18%", "motion": "stretches Al–O"}, {"frequency_cm-1": 724, "symmetry": "A′ (⊥ b)", "relative_intensity": 0, "raman_active": true, "kinetic_energy": "O 82%, Al 16%", "motion": "stretches Al–O"}, {"frequency_cm-1": 729, "symmetry": "A′ (⊥ b)", "relative_intensity": 39, "raman_active": true, "kinetic_energy": "O 68%, Al 29%", "motion": "stretches Al–O"}, {"frequency_cm-1": 741, "symmetry": "A″ (∥ b)", "relative_intensity": 16, "raman_active": true, "kinetic_energy": "O 73%, Al 27%", "motion": "stretches Al–O"}, {"frequency_cm-1": 746, "symmetry": "A′ (⊥ b)", "relative_intensity": 4, "raman_active": true, "kinetic_energy": "O 94%", "motion": "stretches Al–O"}, {"frequency_cm-1": 749, "symmetry": "A′ (⊥ b)", "relative_intensity": 5, "raman_active": true, "kinetic_energy": "O 92%", "motion": "stretches Al–O"}, {"frequency_cm-1": 768, "symmetry": "A′ (⊥ b)", "relative_intensity": 0, "raman_active": true, "kinetic_energy": "O 84%", "motion": "stretches Al–O"}, {"frequency_cm-1": 772, "symmetry": "A′ (⊥ b)", "relative_intensity": 0, "raman_active": true, "kinetic_energy": "O 91%", "motion": "stretches Al–O"}, {"frequency_cm-1": 787, "symmetry": "A′ (⊥ b)", "relative_intensity": 1, "raman_active": true, "kinetic_energy": "O 95%"}, {"frequency_cm-1": 788, "symmetry": "A′ (⊥ b)", "relative_intensity": 0, "raman_active": true, "kinetic_energy": "O 86%"}, {"frequency_cm-1": 793, "symmetry": "A′ (⊥ b)", "relative_intensity": 0, "raman_active": true, "kinetic_energy": "O 88%", "motion": "stretches Al–O"}, {"frequency_cm-1": 797, "symmetry": "A′ (⊥ b)", "relative_intensity": 3, "raman_active": true, "kinetic_energy": "O 85%", "motion": "stretches Al–O"}, {"frequency_cm-1": 802, "symmetry": "A″ (∥ b)", "relative_intensity": 20, "raman_active": true, "kinetic_energy": "O 72%, Al 28%", "motion": "stretches Al–O"}, {"frequency_cm-1": 802, "symmetry": "A′ (⊥ b)", "relative_intensity": 0, "raman_active": true, "kinetic_energy": "O 80%", "motion": "stretches Al–O"}, {"frequency_cm-1": 820, "symmetry": "A′ (⊥ b)", "relative_intensity": 0, "raman_active": true, "kinetic_energy": "O 63%, Al 32%", "motion": "stretches Al–O"}, {"frequency_cm-1": 837, "symmetry": "A′ (⊥ b)", "relative_intensity": 0, "raman_active": true, "kinetic_energy": "O 61%, Al 33%", "motion": "stretches Al–O"}, {"frequency_cm-1": 841, "symmetry": "A′ (⊥ b)", "relative_intensity": 3, "raman_active": true, "kinetic_energy": "O 88%", "motion": "stretches Al–O"}, {"frequency_cm-1": 856, "symmetry": "A′ (⊥ b)", "relative_intensity": 0, "raman_active": true, "kinetic_energy": "O 61%, Al 32%", "motion": "stretches Al–O"}, {"frequency_cm-1": 889, "symmetry": "A′ (⊥ b)", "relative_intensity": 3, "raman_active": true, "kinetic_energy": "O 61%, Al 37%", "motion": "stretches Al–O"}, {"frequency_cm-1": 913, "symmetry": "A′ (⊥ b)", "relative_intensity": 3, "raman_active": true, "kinetic_energy": "O 63%, Al 36%", "motion": "stretches Al–O"}]}, "structure": {"cell": {"a": 9.82, "b": 5.678, "c": 23.395, "beta": 98.23}, "sites": [["Mg", "2a", 0, 0, 0], ["Mg", "2a", 0.0557, 0, 0.1555], ["Mg", "2a", 0.1253, 0, 0.8774], ["Mg", "2a", 0.2491, 0, 0.7523], ["Mg", "2a", 0.4055, 0, 0.2057], ["Mg", "2a", 0.6557, 0, 0.9549], ["Mg", "2a", 0.7177, 0, 0.6749], ["Al", "2a", 0.1438, 0, 0.3868], ["Al", "2a", 0.1829, 0, 0.5999], ["Al", "2a", 0.3281, 0, 0.9783], ["Al", "2a", 0.4617, 0, 0.3589], ["Al", "2a", 0.5039, 0, 0.5732], ["Al", "2a", 0.5293, 0, 0.08], ["Al", "2a", 0.5886, 0, 0.7994], ["Al", "2a", 0.7308, 0, 0.1802], ["Al", "2a", 0.8008, 0, 0.4087], ["Al", "2a", 0.853, 0, 0.5509], ["Al", "2a", 0.918, 0, 0.774], ["Al", "2a", 0.9313, 0, 0.2822], ["Al", "4b", 0.0751, 0.2511, 0.4801], ["Al", "4b", 0.1819, 0.2521, 0.2818], ["Al", "4b", 0.2797, 0.249, 0.0797], ["Al", "4b", 0.3724, 0.2452, 0.8781], ["Al", "4b", 0.4668, 0.2542, 0.6763], ["O", "2a", 0.0531, 0, 0.7219], ["O", "2a", 0.0862, 0, 0.242], ["O", "2a", 0.1587, 0, 0.5241], ["O", "2a", 0.196, 0, 0.0334], ["O", "2a", 0.2739, 0, 0.3307], ["O", "2a", 0.2851, 0, 0.835], ["O", "2a", 0.3772, 0, 0.1233], ["O", "2a", 0.3719, 0, 0.6268], ["O", "2a", 0.4621, 0, 0.9262], ["O", "2a", 0.4906, 0, 0.4329], ["O", "2a", 0.5584, 0, 0.7213], ["O", "2a", 0.6011, 0, 0.2359], ["O", "2a", 0.6645, 0, 0.5272], ["O", "2a", 0.6827, 0, 0.0396], ["O", "2a", 0.7746, 0, 0.8254], ["O", "2a", 0.7809, 0, 0.3285], ["O", "2a", 0.862, 0, 0.1298], ["O", "2a", 0.8755, 0, 0.6279], ["O", "2a", 0.9608, 0, 0.9163], ["O", "2a", 0.9872, 0, 0.4287], ["O", "4b", 0.0106, 0.2405, 0.8244], ["O", "4b", 0.0349, 0.2359, 0.3286], ["O", "4b", 0.1037, 0.2604, 0.626], ["O", "4b", 0.1392, 0.2774, 0.1298], ["O", "4b", 0.2119, 0.2508, 0.4273], ["O", "4b", 0.2424, 0.2292, 0.9293], ["O", "4b", 0.3236, 0.2777, 0.2362], ["O", "4b", 0.3335, 0.2712, 0.7236], ["O", "4b", 0.4231, 0.2243, 0.034], ["O", "4b", 0.4352, 0.248, 0.5275]], "relaxed_in": "r²SCAN", "starting_structure": "a calculated one from the Materials Project"}, "ground_state": {"method": "r²SCAN", "program": "dft", "energy_above_hull_meV_per_atom": 41, "magnetic_order": "none"}, "notes_on_the_results": {"notes": ["The second strongest line, at 502 cm⁻¹, is 86% as strong as the strongest, so a small error could make them change places.", "The Born charges, as means over directions and each element's atoms, are 2.00 for Mg, 2.85 for Al and −1.92 for O. A line's dipole needn't follow from the mean Born charges, since their principal values run from −2.31 to −1.40 for O."]}, "run_times": {"this_property": ["r²SCAN DFPT Γ-point phonons, permittivity and Born charges with their ground state (69 atoms, 16 k-points, further k-points of its own for the field's response): 6.7 min on 16 vCPUs (AMD EPYC)."]}}